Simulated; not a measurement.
{"formula": "RbNbNiS3", "space_group": "P2_1/m", "property": "relaxed structure and formation energy", "method": {"name": "r²SCAN", "program": "dft", "known_error": "On compounds other than oxides and halides in our tests, it missed measured formation enthalpies by 0.06 eV per atom and volumes by 1.6% on average. Its competing phases and elements may have used any of our builds. Put on one zero, their energies agreed within 0.13 meV per atom in nine of ten, but about one magnetic run in fifty ended in another state."}, "notes": ["A learned potential took the relaxation's first steps, and DFT finished it. No distortion of lower symmetry was looked for, except any that an order of spins or orbitals brings, so the crystal may be unstable against one.", "The hull is built from a list of measured and predicted phases of these elements, in the same method. Most of those were relaxed by a learned potential and then loosely by DFT, which in a few left the potential's cell as it was.", "In our tests the cohesive energies of 22 transition metals missed by 0.4 eV per atom on average, and a compound carries its elements' errors in proportion.", "A label such as S1 counts that element's sites, in the structure's order.", "Our list of phases has no other structure of this formula, so none was compared."], "caution": "Some of these results are doubtful; see the notes after them.", "values": {"formation_energy_eV_per_atom": -1.177, "energy_above_hull_meV_per_atom": 1, "cohesive_energy_eV_per_atom": 4.63, "band_gap_eV": 0.0, "states_at_fermi_level_per_eV_per_atom": 0.08, "unenhanced_sommerfeld_coefficient_mJ_per_K2_per_mol_of_atoms": 0.19, "density_g_per_cm3": 4.27, "volume_Å3_per_atom": 21.59, "magnetic_order": "none", "dimensions_of_bonding": 3, "is_polar": false, "nearest_neighbours_Å": {"Ni–S": 2.23, "Nb–S": 2.38, "Rb–S": 3.26}, "neighbours": {"Rb": "7 S at 3.26 to 3.39 Å", "Ni": "4 S (1 at 2.23, 2 at 2.25 and 1 at 2.33 Å), 2 Ni at 2.65 Å and 2 Nb at 2.70 Å [NiS₄ tetrahedron, angles 104 to 115°]", "Nb": "6 S at 2.38 to 2.63 Å and 2 Ni at 2.70 Å [NbS₆ octahedron, uneven bonds, angles 79 to 102°]", "S1": "1 Ni at 2.23 Å, 2 Nb at 2.48 Å and 3 Rb (2 at 3.31 and 1 at 3.39 Å)", "S2": "3 Ni (2 at 2.25 and 1 at 2.33 Å), 1 Nb at 2.38 Å and 2 Rb at 3.34 Å", "S3": "3 Nb (2 at 2.56 and 1 at 2.63 Å) and 2 Rb at 3.26 Å"}, "shortest_distances_of_other_pairs_Å": {"Rb–Rb": 3.56, "Nb–Nb": 3.56, "Rb–Ni": 3.99}, "lowest_mixture_of_other_formulas": [{"formula": "RbNb2S4", "space_group": "Pbcm", "share_of_atoms": 0.467, "formation_energy_eV_per_atom": -1.451, "structure_is_by_analogy": true}, {"formula": "Rb3NbS4", "space_group": "Pnma", "share_of_atoms": 0.267, "formation_energy_eV_per_atom": -1.476, "structure_is_from": "the Materials Project"}, {"formula": "Ni3S2", "space_group": "R32", "share_of_atoms": 0.25, "formation_energy_eV_per_atom": -0.432, "structure_is_from": "the Materials Project"}, {"formula": "Ni", "share_of_atoms": 0.017}], "energy_above_that_mixture_meV_per_atom": 1}, "structure": {"cell": {"a": 8.667, "b": 3.562, "c": 9.335, "beta": 116}, "sites": [["Rb", "2e", 0.2619, 0.25, 0.2432], ["Ni", "2e", 0.4096, 0.25, 0.8896], ["Nb", "2e", 0.7987, 0.25, 0.3265], ["S", "2e", 0.3818, 0.25, 0.641], ["S", "2e", 0.7056, 0.25, 0.0456], ["S", "2e", 0.9757, 0.25, 0.6383]], "relaxed_in": "r²SCAN", "before_relaxation": {"source": "a calculated one from the Open Quantum Materials Database", "space_group": "P2_1/m", "cell": {"a": 8.523, "b": 3.579, "c": 9.506, "beta": 116.11}, "sites": [["Rb", "2e", 0.2489, 0.25, 0.2329], ["Ni", "2e", 0.4112, 0.25, 0.8911], ["Nb", "2e", 0.7963, 0.25, 0.3274], ["S", "2e", 0.3913, 0.25, 0.6466], ["S", "2e", 0.7136, 0.25, 0.0511], ["S", "2e", 0.9713, 0.25, 0.6324]]}}, "notes_on_the_results": {"notes": ["The states at the Fermi level are averaged over about 0.1 eV. Its bands overlap so little that this average may be what gives it most of them, so they and the Sommerfeld coefficient are only rough.", "Through its 4 S, Ni shares edges with 2 Ni and 2 Nb, and corners with 2 Ni (Ni–S–Ni 105°) and 1 Nb. Through its 6 S, Nb shares edges with 2 Ni and 4 Nb, and a corner with 1 Ni. That count leaves out Rb.", "The formation energy is relative to bcc Rb, ferromagnetic fcc Ni, bcc Nb and orthorhombic S₈.", "No lower state came from starting with parallel or opposed spins.", "Any gap is under 0.05 eV, as the valence and conduction bands touch or nearly do. They are at most 0.03 eV apart.", "Its bands, in r²SCAN, touch or overlap only slightly, and that functional can close a real gap."]}, "run_times": {"relaxation_and_ground_state": ["The learned potential PET-OMat, first guess at the structure, which DFT may not use (12 atoms): 8 s on 4 vCPUs (AMD EPYC).", "r²SCAN single point, 4 runs (12 atoms): from 18 s (128 k-points, light settings) to 27 s (40 k-points, spin-polarised) on 4 vCPUs (Intel Xeon), summing to 82 s.", "r²SCAN single point, 10 runs: from 12 s (12 atoms, 140 k-points, spin-polarised, light settings) to 70 s (24 atoms, 70 k-points, spin-polarised, light settings) on 16 vCPUs (Intel Xeon), summing to 5.1 min.", "r²SCAN relaxation (12 atoms, 72 k-points, 5 steps): 13 s on 16 vCPUs (AMD EPYC).", "r²SCAN single point with band energies, 3 runs (12 atoms, 180 k-points): from 9 s (bands at 30 k-points) to 25 s (bands at 252 k-points) on 16 vCPUs (Intel Xeon), summing to 44 s.", "Together these used 1.7 vCPU-hours."]}}